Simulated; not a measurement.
{"formula": "BaYSe2", "space_group": "R3m", "property": "Bader charges", "method": {"name": "r²SCAN+rVV10, with Bader's analysis of the density", "program": "our DFT code", "known_error": "In our tests on over 100 crystals, our DFT code's and VASP's mean charges of an element differed by 0.01 e in the median, and by about 0.3 e at most, in perchlorates, where our DFT code's match a calculation with all the electrons."}, "notes": ["Sites are numbered by element in the order of the structure's list, and are given only where an element's atoms differ by 0.05 e or more.", "A Bader charge is not an oxidation state: in a salt it's usually smaller, and in an alloy it also counts how the atoms share the space.", "Our own script averages the atoms' charges, and gives any maximum of the density on a bond between two like atoms of a non-metal or metalloid to those atoms.", "Electrons between the atoms, as in an electride, count as an atom's unless the density has a maximum there."], "caution": "The crystal's structure or ground state is in some doubt; see the notes after the results.", "structure": {"cell": {"a": 4.171, "c": 22.969}, "sites": [["Ba", "3a", 0, 0, 0], ["Y", "3a", 0, 0, 0.1726], ["Se", "3a", 0, 0, 0.5744], ["Se", "3a", 0, 0, 0.7665]], "relaxed_in": "r²SCAN+rVV10", "starting_structure": "a calculated one from the Alexandria database"}, "values": {"mean_charges_e": {"Ba": 1.18, "Y": 1.82, "Se": -1.5}, "charges_of_unlike_sites_e": {"Se1": -1.54, "Se2": -1.46}, "mean_basin_volumes_Å3": {"Ba": 29.2, "Y": 16.1, "Se": 35.0}}, "ground_state": {"method": "r²SCAN+rVV10", "program": "our DFT code", "energy_above_hull_meV_per_atom": 74, "magnetic_order": "none"}, "notes_on_the_results": {"notes": ["The remaining notes are on the crystal's structure and ground state.", "Another structure of this formula, one from Alexandria in space group R-3m, lies 67 meV per atom below the crystal."]}, "run_times": {"this_property": ["Our DFT code, r²SCAN+rVV10 single point with Bader charges (4 atoms, 2,048 k-points): 39 s on 4 vCPUs (Intel Xeon)."]}}